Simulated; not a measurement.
{"formula": "C7H8Cl3N4ORe", "space_group": "P-1", "property": "relaxed structure and formation energy", "method": {"name": "r²SCAN+rVV10", "program": "dft", "known_error": "On molecular and organic crystals with hydrogen in our tests, none with a Hubbard U, it put 14 formation energies 0.1 eV per atom below their measured enthalpies, and made volumes 5% too small, on average. Its competing phases and elements may have used any of our builds. Put on one zero, their energies agreed within 0.13 meV per atom in nine of ten, but about one magnetic run in fifty ended in another state."}, "notes": ["The values with spin–orbit coupling rest on a further run, with no atom moved. All the others leave it out.", "The hull is built from a list of measured and predicted phases of these elements, in the same method. Most of those were relaxed by a learned potential and then loosely by DFT, which in a few left the potential's cell as it was.", "In our tests the cohesive energies of 22 transition metals missed by 0.4 eV per atom on average, and a compound carries its elements' errors in proportion.", "The formation energy leaves out zero-point energy, which matters with so much hydrogen.", "The cohesive energy is relative to free atoms, and not to free molecules.", "An organic compound can lie far above the hull and still keep, since its bonds change only over high barriers.", "The groups are judged by their atoms' distances, and leave out bonds to metals.", "A label such as C1 counts that element's sites, in the structure's order.", "The formation energy is relative to hcp Re, graphite, O₂ molecules, N₂ molecules, H₂ molecules and Cl₂ molecules.", "Our list of phases has no other structure of this formula, so none was compared."], "caution": "Some of these results are doubtful; see the notes after them.", "values": {"formation_energy_eV_per_atom": -0.241, "energy_above_hull_meV_per_atom": 279, "cohesive_energy_eV_per_atom": 4.68, "band_gap_eV": 1.36, "gap_is_direct": false, "least_direct_gap_eV": 1.41, "density_g_per_cm3": 2.68, "volume_Å3_per_atom": 11.81, "magnetic_order": "none", "formation_energy_with_spin_orbit_eV_per_atom": -0.239, "band_gap_with_spin_orbit_eV": 1.32, "least_direct_gap_with_spin_orbit_eV": 1.37, "covalent_groups_of_non_metals_per_formula_unit": {"C7H8N4": 1}, "dimensions_of_bonding": 0, "is_polar": false, "nearest_neighbours_Å": {"C–H": 1.08, "C–N": 1.34, "Re–O": 1.67, "Re–Cl": 2.36}, "neighbours": {"Re": "1 O at 1.67 Å, 2 N at 2.08 and 2.09 Å and 3 Cl (1 at 2.36, 1 at 2.37 and 1 at 2.48 Å) [ReON₂Cl₃ octahedron, uneven bonds, angles 82 to 98°]", "C1": "2 H at 1.09 Å (110° apart) and 2 N at 1.44 and 1.45 Å (N–C–N 111°)", "C2, C3, C5 and C6": "1 H at 1.08 Å, 1 N at 1.34 Å and 1 C at 1.38 to 1.39 Å (N–C–C 107 to 110°)", "C4 and C7": "1 H at 1.08 Å and 2 C at 1.38 to 1.39 Å (C–C–C 105 to 106°)", "O": "1 Re at 1.67 Å", "N1 and N3": "2 C at 1.34 to 1.45 Å and 1 N at 1.36 Å", "N2 and N4": "1 C at 1.34 Å, 1 N at 1.36 Å (C–N–N 106°) and 1 Re at 2.08 to 2.09 Å", "H1, H2, H3, H4, H5, H6, H7 and H8": "1 C at 1.08 to 1.09 Å", "Cl1, Cl2 and Cl3": "1 Re at 2.36 to 2.48 Å"}, "lowest_mixture_of_other_formulas": [{"formula": "NH4Cl", "space_group": "P-43m", "share_of_atoms": 0.375, "formation_energy_eV_per_atom": -0.706, "structure_is_from": "the Materials Project"}, {"formula": "C", "share_of_atoms": 0.292}, {"formula": "(NH4)2ReCl6", "space_group": "Fm-3m", "share_of_atoms": 0.177, "formation_energy_eV_per_atom": -0.813, "structure_is_from": "the Materials Project"}, {"formula": "N2", "space_group": "P4_2/mnm", "share_of_atoms": 0.08, "formation_energy_eV_per_atom": -0.047, "structure_is_from": "the Materials Project"}, {"formula": "ReO2", "space_group": "Pbcn", "share_of_atoms": 0.062, "formation_energy_eV_per_atom": -1.69, "structure_is_from": "the Materials Project"}, {"formula": "Re3N", "space_group": "P-6m2", "share_of_atoms": 0.014, "formation_energy_eV_per_atom": -0.141, "structure_is_from": "the Materials Project"}], "energy_above_that_mixture_meV_per_atom": 279}, "structure": {"cell": {"a": 6.733, "b": 7.399, "c": 12.209, "alpha": 104.14, "beta": 97.23, "gamma": 102.03}, "sites": [["Re", "2i", 0.1223, 0.1954, 0.2186], ["C", "2i", 0.058, 0.7643, 0.2468], ["C", "2i", 0.1925, 0.8795, 0.4591], ["C", "2i", 0.277, 0.1905, 0.4727], ["C", "2i", 0.2803, 0.0582, 0.5364], ["C", "2i", 0.3147, 0.3339, 0.8487], ["C", "2i", 0.32, 0.0671, 0.8985], ["C", "2i", 0.4421, 0.2477, 0.9056], ["O", "2i", 0.2795, 0.0825, 0.1484], ["N", "2i", 0.1302, 0.2068, 0.8087], ["N", "2i", 0.1295, 0.0431, 0.841], ["N", "2i", 0.1393, 0.9078, 0.3561], ["N", "2i", 0.1929, 0.0985, 0.3625], ["H", "2i", 0.0225, 0.6241, 0.263], ["H", "2i", 0.1719, 0.7687, 0.1908], ["H", "2i", 0.1653, 0.7362, 0.4694], ["H", "2i", 0.328, 0.3453, 0.4993], ["H", "2i", 0.3408, 0.0873, 0.6266], ["H", "2i", 0.3404, 0.4735, 0.833], ["H", "2i", 0.3565, 0.9506, 0.9286], ["H", "2i", 0.398, 0.6916, 0.0538], ["Cl", "2i", -0.0025, 0.6746, 0.9285], ["Cl", "2i", 0.1254, 0.6685, 0.6737], ["Cl", "2i", 0.3644, 0.4913, 0.311]], "relaxed_in": "r²SCAN+rVV10", "before_relaxation": {"source": "a measured one from the Crystallography Open Database", "space_group": "P-1", "cell": {"a": 6.897, "b": 7.479, "c": 12.358, "alpha": 103.67, "beta": 98.45, "gamma": 102}, "sites": [["Re", "2i", 0.1199, 0.1954, 0.2192], ["C", "2i", 0.0578, 0.7664, 0.2489], ["C", "2i", 0.1922, 0.881, 0.4583], ["C", "2i", 0.2798, 0.185, 0.4711], ["C", "2i", 0.2815, 0.0569, 0.5342], ["C", "2i", 0.311, 0.3315, 0.8461], ["C", "2i", 0.3151, 0.061, 0.8955], ["C", "2i", 0.4341, 0.239, 0.9013], ["O", "2i", 0.2708, 0.0879, 0.1496], ["N", "2i", 0.1272, 0.2017, 0.8068], ["N", "2i", 0.1291, 0.0419, 0.8396], ["N", "2i", 0.1397, 0.9076, 0.3561], ["N", "2i", 0.1975, 0.0951, 0.3612], ["H", "2i", 0.0295, 0.6409, 0.2612], ["H", "2i", 0.1563, 0.7717, 0.2005], ["H", "2i", 0.172, 0.7648, 0.4753], ["H", "2i", 0.3287, 0.3161, 0.5004], ["H", "2i", 0.3322, 0.0831, 0.6118], ["H", "2i", 0.3464, 0.4538, 0.8379], ["H", "2i", 0.3588, 0.9702, 0.9258], ["H", "2i", 0.4295, 0.7116, 0.0643], ["Cl", "2i", 0.0024, 0.6763, 0.9262], ["Cl", "2i", 0.1115, 0.6699, 0.6736], ["Cl", "2i", 0.3632, 0.4866, 0.3091]]}}, "measured": ["Measured at an unlisted temperature: a = 6.897 Å, b = 7.479 Å, c = 12.358 Å, α = 103.67°, β = 98.45° and γ = 102.00° (Inorganic Chemistry, 2005; COD 4308926). The relaxed volume is 4.4% smaller. In the measured cell, the relaxed fractional coordinates put every atom but H within 0.10 Å of its measured place, and every H within 0.24 Å. A measured place of H is often rough, above all where it was found with X-rays, which hardly see H and put it too near the atom that it is bonded to."], "notes_on_the_results": {"notes": ["DFT reaches this structure both by itself and after a learned potential has taken the relaxation's first steps. No distortion of lower symmetry was looked for, except any that an order of spins or orbitals brings, so the crystal may be unstable against one.", "The strongest bonds, judged by their lengths, form separate ReC₇ON₄H₈Cl₃ groups, and the shortest contact between those is H–H at 2.29 Å. Between atoms other than H it is C–O at 3.07 Å.", "No moments survive from a start with parallel spins.", "The band gap is indirect, from the zone-boundary point k = (0.5, −0.5, 0.5) to the zone-boundary point k = (0, 0.5, −0.5). The least direct gap lies at a point near k = (0.08, −0.29, 0.4). Here k is in the reciprocal axes of the conventional cell.", "In our tests on crystals of molecules, so narrow a gap in r²SCAN+rVV10 was typically 25 to 40% narrower than HSE06's."]}, "run_times": {"relaxation_and_ground_state": ["The learned potential PET-MAD, first guess at the structure, which DFT may not use (48 atoms): 24 s on 4 vCPUs (Intel Xeon).", "r²SCAN+rVV10 single point, 3 runs (48 atoms, 18 k-points): from 8 s to 15 s (spin-polarised) on 16 vCPUs (AMD EPYC), summing to 35 s.", "r²SCAN+rVV10 relaxation, 4 runs (48 atoms): from 10 s (18 k-points, 2 steps) to 37 s (18 k-points, 14 steps) on 16 vCPUs (AMD EPYC), summing to 97 s.", "r²SCAN+rVV10 single point with band energies, 3 runs (48 atoms, 18 k-points): from 12 s (bands at 30 k-points) to 40 s (bands at 111 k-points) on 16 vCPUs (AMD EPYC), summing to 70 s.", "r²SCAN+rVV10+SOC single point with band energies (48 atoms, 18 k-points, bands at 14 k-points): 21 s on 16 vCPUs (Intel Xeon).", "Together these used 61 vCPU-minutes."]}}